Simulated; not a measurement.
{"formula": "BaCuP", "space_group": "Cmcm", "property": "electric field gradients and quadrupole couplings", "method": {"name": "r²SCAN+rVV10", "program": "dft", "known_error": "In our tests on 74 crystals, 83 quadrupole couplings of various elements lay typically 10% from the measured ones, and within 25% four times in five, though small ones can be far off."}, "notes": ["The gradients are for atoms at rest. Vzz is the tensor's principal value of largest size. A coupling is the size of eQVzz/h, for the isotope's tabulated quadrupole moment Q (Stone, IAEA, INDC(NDS)-0833, 2021)."], "caution": "Some of these results are doubtful; see the notes after them.", "values": {"sites": {"Ba": {"Vzz_1e21_V_per_m2": 8.02, "asymmetry": 0.28, "isotope": "137Ba", "quadrupole_coupling_size_MHz": 45.8, "highest_NQR_line_MHz": 23.2}, "Cu": {"Vzz_1e21_V_per_m2": -9.74, "asymmetry": 0.32, "Vzz_axis": "towards a neighbouring P", "isotope": "63Cu", "quadrupole_coupling_size_MHz": 51.8, "highest_NQR_line_MHz": 26.4}, "P": {"Vzz_1e21_V_per_m2": 0.63, "asymmetry": 0.36}}}, "structure": {"cell": {"a": 4.781, "b": 14.24, "c": 4.849}, "sites": [["Ba", "4c", 0, 0.3546, 0.25], ["Cu", "4a", 0, 0, 0], ["P", "4c", 0, 0.1297, 0.25]], "relaxed_in": "r²SCAN+rVV10", "starting_structure": "a calculated one from the Alexandria database"}, "ground_state": {"method": "r²SCAN+rVV10", "program": "dft", "energy_above_hull_meV_per_atom": 29, "magnetic_order": "none"}, "notes_on_the_results": {"notes": ["By Löwdin's projections, Cu's d orbitals hold 9.74 electrons, and dxy + dx²−y² − (dxz + dyz)/2 − dz² is +0.12, with z along the axis of Vzz. These counts move charge from anions to cations, so they compare only between sites with like neighbours, and to about 0.03 electron. A positive imbalance makes Vzz more positive, but uneven p orbitals, which aren't counted, often outweigh it.", "At Ba and P, a coarser mesh of k-points may change the gradient by up to a quarter, or by 0.04 × 10²¹ V/m² where it is small.", "The remaining notes are on the crystal's structure and ground state.", "The crystal lies 29 meV per atom above another structure of this formula, one from the Materials Project in space group P6_3/mmc.", "The ground state's bands, in r²SCAN+rVV10, touch or overlap only slightly, and that functional can close a real gap."]}, "run_times": {"this_property": ["r²SCAN+rVV10 single point with electric field gradients, 2 runs (6 atoms): 11 s (1,200 k-points) and 18 s (2,304 k-points) on 16 vCPUs (AMD EPYC).", "r²SCAN+rVV10 single point (6 atoms, 540 k-points): 32 s on 4 vCPUs (Intel Xeon).", "Together these used 9.9 vCPU-minutes."]}}